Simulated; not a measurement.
{"formula": "MnSbSe", "space_group": "P2_1/c", "property": "Bader charges", "method": {"name": "r²SCAN, with Bader's analysis of the density", "program": "our DFT code", "known_error": "In our tests on over 100 crystals, our DFT code's and VASP's mean charges of an element differed by 0.01 e in the median, and by about 0.3 e at most, in perchlorates, where our DFT code's match a calculation with all the electrons."}, "notes": ["A Bader charge is not an oxidation state: in a salt it's usually smaller, and in an alloy it also counts how the atoms share the space.", "Our own script averages the atoms' charges, and gives any maximum of the density on a bond between two like atoms of a non-metal or metalloid to those atoms.", "Electrons between the atoms, as in an electride, count as an atom's unless the density has a maximum there.", "The values leave out spin–orbit coupling.", "The remaining notes are on the crystal's structure and ground state.", "r²SCAN can give a metal moments that are too large, or that the real one lacks, and can choose the wrong order.", "r²SCAN's large moments on Mn made several metals' volumes over 5% too large in our tests."], "structure": {"cell": {"a": 6.725, "b": 6.619, "c": 6.682, "beta": 105.33}, "sites": [["Mn", "4e", 0.2258, 0.0139, 0.2374], ["Sb", "4e", 0.3544, 0.6257, 0.1493], ["Se", "4e", 0.1536, 0.1175, 0.8442]], "relaxed_in": "r²SCAN", "starting_structure": "a calculated one from the Alexandria database"}, "values": {"mean_charges_e": {"Mn": 0.93, "Sb": -0.07, "Se": -0.86}, "mean_basin_volumes_Å3": {"Mn": 13.3, "Sb": 30.2, "Se": 28.2}}, "ground_state": {"method": "r²SCAN", "program": "our DFT code", "energy_above_hull_meV_per_atom": 216, "magnetic_order": "ferromagnetic"}, "run_times": {"this_property": ["Our DFT code, r²SCAN single point with Bader charges (12 atoms, 288 k-points, spin-polarised): 46 s on 16 vCPUs (AMD EPYC)."]}}